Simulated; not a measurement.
{"formula": "C20H6F8N6O6", "space_group": "P-1", "property": "orbital make-up of the electronic states", "method": {"name": "r²SCAN+rVV10, with Löwdin's projections of the states", "program": "our DFT code", "known_error": "In our tests on 61 crystals, our DFT code and VASP agreed within 0.05 eV on a centre and 1 point on a share nine times in ten, but another choice of orbitals often changes a share by 10 to 60% of itself, and typically moves a centre by 0.1 eV, or by 0.3 for an early metal's d and 0.7 for a metal's p."}, "notes": ["Our DFT code projects the states on free atoms' orbitals, made orthogonal by Löwdin's method, and our own script averages over energy, so counts and shares are approximate.", "A shell's centre is the mean energy of the middle 80% of its filled states, over all its element's atoms, and its marks are the means around their 10% and 90% points. Its count includes its share of the bonds, so a formally empty shell has one too.", "What a shell has below the lowest energy that is counted, as in the 2s bands of N, O and F, is left out, so its count can be short.", "Energies are from the valence-band top, and states are counted down to −12 eV. A shell may have gaps between its marks, so its centre is a mean and needn't be a level. Weight in a distant band can pull a mark far out, and the centre too.", "The shares of the highest filled and the lowest empty state are means over any states that are degenerate with them. Those within 0.3 eV can differ, since a flatter band nearby can outweigh that state.", "The rest of the states lies in shells that aren't named, such as most elements' outer s, or in no orbital, as between the atoms.", "The remaining notes are on the crystal's structure and ground state.", "In a crystal of molecules, the gap in r²SCAN+rVV10 was typically 35 to 45% narrower than by G₀W₀ in our tests."], "values": {"filled_shells": {"C 2p": {"electrons_per_atom": 2.2, "centre_eV": -5.8, "lower_mark_eV": -10.0, "upper_mark_eV": -0.7}, "H 1s": {"electrons_per_atom": 0.7, "centre_eV": -4.89, "lower_mark_eV": -9.4, "upper_mark_eV": -2.2}, "O 2p": {"electrons_per_atom": 4.1, "centre_eV": -4.71, "lower_mark_eV": -8.8, "upper_mark_eV": -1.4}, "N 2p": {"electrons_per_atom": 3.7, "centre_eV": -3.51, "lower_mark_eV": -9.5, "upper_mark_eV": -1.0}, "F 2p": {"electrons_per_atom": 5.2, "centre_eV": -5.9, "lower_mark_eV": -9.1, "upper_mark_eV": -3.1}}, "shares_within_0.3_eV_of_the_valence_band_top_percent": {"C 2p": 67, "F 2p": 19, "N 2p": 7, "O 2p": 3, "the rest": 3}, "shares_within_0.3_eV_of_the_conduction_band_bottom_percent": {"C 2p": 63, "N 2p": 23, "O 2p": 7, "F 2p": 1, "the rest": 5}, "shares_of_the_highest_filled_state_percent": {"C 2p": 69, "F 2p": 25, "N 2p": 3, "O 2p": 1, "the rest": 2}, "shares_of_the_lowest_empty_state_percent": {"C 2p": 65, "N 2p": 23, "O 2p": 6, "F 2p": 1, "the rest": 5}}, "structure": {"cell": {"a": 7.022, "b": 8.297, "c": 9.289, "alpha": 89.7, "beta": 103.02, "gamma": 112.37}, "sites": [["C", "2i", 0.0297, 0.1472, 0.2878], ["C", "2i", 0.0217, 0.1994, 0.852], ["C", "2i", 0.0795, 0.2672, 0.4068], ["C", "2i", 0.175, 0.0788, 0.2669], ["C", "2i", 0.2212, 0.4638, 0.9647], ["C", "2i", 0.2366, 0.3953, 0.7388], ["C", "2i", 0.2743, 0.3176, 0.5091], ["C", "2i", 0.3706, 0.1315, 0.3673], ["C", "2i", 0.4195, 0.2496, 0.4884], ["C", "2i", 0.4206, 0.7508, 0.076], ["H", "2i", 0.3344, 0.8145, 1.0008], ["H", "2i", 0.4683, 0.8121, 0.1882], ["H", "2i", 0.4434, 0.2457, 0.9634], ["O", "2i", 0.1278, 0.9621, 0.1465], ["O", "2i", 0.2802, 0.5726, 0.0838], ["O", "2i", 0.3312, 0.4423, 0.6253], ["N", "2i", 0.08, 0.3032, 0.9742], ["N", "2i", 0.0921, 0.2348, 0.7296], ["N", "2i", 0.3055, 0.5185, 0.8493], ["F", "2i", 0.06, 0.6677, 0.5745], ["F", "2i", 0.1619, 0.9092, 0.8043], ["F", "2i", 0.3914, 0.7006, 0.4162], ["F", "2i", 0.5115, 0.0668, 0.3496]], "relaxed_in": "r²SCAN+rVV10", "starting_structure": "a measured one from the Crystallography Open Database"}, "ground_state": {"method": "r²SCAN+rVV10", "program": "our DFT code", "energy_above_hull_meV_per_atom": 334, "magnetic_order": "none"}, "notes_on_the_results": {"notes": ["The remaining notes are on the crystal's structure and ground state.", "Its volume ends 6% smaller than in the measured structure from which it began. The calculation leaves out thermal and zero-point expansion."]}, "run_times": {"this_property": ["Our DFT code, r²SCAN+rVV10 single point with density of states (46 atoms, 48 k-points, 432-point k-mesh for the density of states): 2.9 min on 16 vCPUs (Intel Xeon)."]}}